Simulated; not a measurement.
{"step": "CHCHC* → CCHC* + H*", "covered_by": "CH3C*, 4 in the cell, or 4.0 a nm²", "face": "Rh(111)", "about": "Part of a network of reactions for the thermal atomic layer deposition of Rh on itself. The slab was cut from the crystal at rev-vdW-DF2's lattice (a = 3.811 Å), and is 6.6 Å thick, with its lowest 50% of atoms held. In rev-vdW-DF2's tests of this slab with Cl, CO and an adatom, a finer k-mesh than the energies' moved an energy of adsorption by up to 0.01 eV (0.6%), a wider cell (where the site was the same) by 0.04 eV (2.1%), and more held layers by 0.06 eV (3.0%), where the percentages are of those energies' mean size. The clean slab has no moment in rev-vdW-DF2, but r²SCAN+rVV10 has a magnetic state that is 3 meV an atom lower, which isn't used.", "method": "Plane-wave PAW DFT in our DFT code. rev-vdW-DF2 made the structures and vibrations, from starts that learned potentials proposed, and r²SCAN+rVV10, optB88-vdW and RPBE are single points on those structures. optB88-vdW is close kin to rev-vdW-DF2, so their agreement shows little. RPBE has no dispersion, so it binds large fragments too weakly, to the slab and to each other. A star marks what is adsorbed. Energies are electronic, with no zero-point energy unless they say so. PET-MAD ran with D3 dispersion. The slab is Rh64, with its lowest 32 atoms held, in a cell of 1.01 nm² by 22.5 Å, with a dipole correction. Its k-mesh is 2×2 shifted for structures and 3×3 shifted for energies, which are extrapolated from a Gaussian smearing of 0.2 eV. Each energy had a search for lower electronic states. rev-vdW-DF2's also tested for a magnet, and the other methods have spin only where it found one. In a bond or a structure the slab's atoms are marked (s) and the layer's (l), and z is from the slab's highest atom under the layer alone. Atoms count as bonded within 1.22 times the sum of their covalent radii plus 0.1 Å, and hollows of different stacking aren't told apart. Wavenumbers are with the slab held still, so by the reduced mass the stretch of a bond to one of its atoms is too low, by up to about half where that atom is much the lighter. The layer is held still too, so the stretch of a heavy atom's bond to one of its light atoms can be several times too low. The layer's copies are spectators, and whatever the equation names is added to them. Every structure has that same count, which stay whole on the slab but are arranged anew, and its energy is taken against the layer alone, as its own search arranged it, which needn't be the lowest way. What is added can squeeze the spectators into the rest of a small cell, which can cost more than on a wide face at this coverage. Only a metal atom that is added, bare or in a complex, may bond to spectators, and not if one of its ligands is their like. Any other bond to one counts as another species, and so as another step. Whether such a layer would form, or last at a process's temperature, isn't tested here. Each reactant and product is at its lowest found, in a cell of its own with the whole layer.", "the_layer_alone_in_rev-vdW-DF2": {"copies_by_their_bonds": {"C to 3 Rh": 4}}, "search": "The learned potential PET-MAD began 18 scans and 40 guesses with the bonds half made, tried tops in 64 further arrangements of the spectators, and refined the lowest. DFT tried 3 of its lowest paths, and a lower one may exist. Moves between sites, of the spectators too, are taken to be faster than the step.", "known_errors": ["Against 15 barriers of small molecules on Ru, Rh, Ir and NiAl, derived from measurements (three are those of functionals that match molecular beams, one of them RPBE), the mean absolute error was 0.41 eV (46% of the mean size) in rev-vdW-DF2, 0.50 (55%) in r²SCAN+rVV10, 0.35 (39%) in optB88-vdW and 0.16 (18%) in RPBE. On average rev-vdW-DF2 put the 7 from the gas 0.56 eV (77%) too low, the 5 splittings on the surface 0.29 eV (31%) too low and the 3 recombinations 0.28 eV (22%) too high. In rev-vdW-DF2, 29 differences between them of over 0.2 eV (0.87 on average) were 58% off, and 86% had the right sign. So rev-vdW-DF2 missed our pass mark (0.2 eV and 25%, with differences under 50% off and 85% right in sign). RPBE met it. Trends between faces are barely tested. No measured case had a halogen, a precursor or a large ligand, or was on Mo or a silicide.", "That check is of clean faces. Among spectators only two values were checked, water's binding among O on Ru and CO's barrier to burning among O on Rh (with 0.44 of a layer, against the measured 0.5), and the mean absolute error was 0.18 eV (20% of the mean size) in rev-vdW-DF2, 0.33 (37%) in r²SCAN+rVV10, 0.18 (21%) in optB88-vdW and 0.27 (30%) in RPBE. These are too few for a pass.", "A lower arrangement may exist. A fragment that is no step's reactant has seldom had such a start.", "Of 161 random states and tops on covered faces, a search twice as long from another seed found one lower by over 0.1 eV for 29 (18%), by 1.12 eV at most, and only a higher one for 25. It found one for 1 of the 2 that had none.", "In 14 random cases with no spin in the narrower cells, VASP's r²SCAN+rVV10 gave the saddles' heights over their two ends within 0.008 eV of this program's on average (1.0% of their mean size), and 0.04 eV at worst."], "outcome": "The top is a saddle that was converged on DFT's forces, with a negative curvature along its mode. DFT relaxations from its two sides gave the structures before and after it. Those could stop at 0.05 eV/Å, so either may be a shelf and no true minimum.", "top_above_the_reactants_eV": {"covered": {"rev-vdW-DF2": 0.68, "r²SCAN+rVV10": 0.68, "optB88-vdW": 0.76}, "clean": {"rev-vdW-DF2": 0.75, "r²SCAN+rVV10": 0.75, "optB88-vdW": 0.84, "RPBE": 0.81}}, "top_above_the_products_eV": {"covered": {"rev-vdW-DF2": 0.61, "optB88-vdW": 0.61, "RPBE": 0.54}, "clean": {"rev-vdW-DF2": 0.52, "r²SCAN+rVV10": 0.57, "optB88-vdW": 0.52, "RPBE": 0.52}}, "reaction_energy_eV": {"covered": {"rev-vdW-DF2": 0.07, "r²SCAN+rVV10": 0.02, "optB88-vdW": 0.16, "signs": "too near zero to tell"}, "clean": {"rev-vdW-DF2": 0.23, "r²SCAN+rVV10": 0.19, "optB88-vdW": 0.32, "RPBE": 0.29}}, "rise_of_the_top_from_the_clean_face_eV": {"rev-vdW-DF2": 0.15, "r²SCAN+rVV10": 0.19, "optB88-vdW": 0.12, "RPBE": 0.24, "range": "0.12 eV, 69% of their mean size (0.07 eV without RPBE)", "signs": "agree"}, "rates": {"about": "By transition-state theory, at kT/h over the highest in free energy of the top and the two sides, with no tunnelling, diffusion or count of equivalent paths. Where two fragments meet, a constant is per site, and is to be multiplied by both coverages. The adsorbate's atoms vibrate harmonically on a rigid slab, with imaginary modes and those under 50 cm⁻¹ raised to that, which understates the entropy of what is loosely bound. They leave out the layer's own vibrations and the entropy of its arrangements.", "°C": [200, 300, 400], "forward": {"rev-vdW-DF2_zero_point_change_to_the_top_eV": -0.15, "rev-vdW-DF2_prefactor_over_the_top_at_300_°C_per_s": "7.2e+12", "log10_rate_constant_per_s": {"rev-vdW-DF2": [7.1, 8.2, 8.9], "r²SCAN+rVV10": [7.1, 8.2, 8.9], "optB88-vdW": [6.3, 7.5, 8.3], "RPBE": [7.3, 8.3, 9.1], "range": [1.0, 0.8, 0.8], "range_without_RPBE": [0.8, 0.7, 0.6]}}, "backward": {"rev-vdW-DF2_zero_point_change_to_the_top_eV": -0.01, "rev-vdW-DF2_prefactor_over_the_top_at_300_°C_per_s": "1.1e+13", "log10_rate_constant_per_s": {"rev-vdW-DF2": [6.6, 7.8, 8.6], "r²SCAN+rVV10": [6.1, 7.3, 8.2], "optB88-vdW": [6.7, 7.8, 8.7], "RPBE": [7.4, 8.5, 9.2], "range": [1.3, 1.2, 1.0], "range_without_RPBE": [0.6, 0.5, 0.5]}}}, "in_rev-vdW-DF2": {"apart": {"CHCHC*": "C to 3 Rh; C to 1 Rh; C to 2 Rh", "CCHC*": "C to 3 Rh (×2); C to 1 Rh", "H*": "H to 3 Rh"}, "along_the_path": {"before": {"eV_against_the_top_on_the_structures_mesh": -0.76, "parting_C4–H5_Å": 1.1, "bonded": "C to 3 Rh; C to 1 Rh; C to 2 Rh"}, "top": {"eV_against_the_top_on_the_structures_mesh": 0.0, "parting_C4–H5_Å": 1.65, "bonded": "C to 3 Rh (×2); C to 1 Rh; H to 1 Rh"}, "after": {"eV_against_the_top_on_the_structures_mesh": -0.55, "parting_C4–H5_Å": 3.24, "bonded": "C to 3 Rh (×2); C to 1 Rh; H to 3 Rh"}}, "at_the_top": {"bonds_to_the_slab_Å": {"C1–Rh(s)": [1.96, 2.03, 2.07], "C2–Rh(s)": [2.15], "C4–Rh(s)": [1.96, 2.04, 2.07], "H5–Rh(s)": [1.64]}, "own_bonds_Å": {"C1–C2": 1.45, "C2–H3": 1.1, "C2–C4": 1.45}, "bader_charge_e": -0.63, "bader_charges_e": {"C1": -0.33, "C2": -0.06, "H3": 0.06, "C4": -0.29, "H5": -0.02}, "work_function_eV": {"the_layer_alone": 4.1, "with_it": 3.95}, "wavenumbers_cm-1": "814i 312 317 414 444 477 508 532 638 792 1049 1129 1190 1777 3026", "to_the_nearest_spectators_Å": ["H5–H(l) 2.65", "C4–C(l) 3.13", "C1–C(l) 3.38"], "structure_Å": "C1 0.00 0.00 1.27; C2 -1.20 -0.44 1.96; H3 -1.20 -1.19 2.76; C4 -2.39 -0.01 1.25; H5 -3.79 -0.70 1.77; Rh(s) -1.18 -0.98 -0.12; Rh(s) 1.50 -0.87 0.21; Rh(s) 0.19 1.49 0.00; Rh(s) -3.88 -0.83 0.14; Rh(s) -2.54 1.53 0.04; H(l) -3.95 -2.96 3.13; C(l) -2.53 3.12 1.29; C(l) 2.92 -1.69 1.33"}}, "run_times": ["a search for a fragment's layers with the learned potential PET-MAD (124 atoms): 2,012 s on 16 vCPUs (AMD EPYC).", "anneals by molecular dynamics, and relaxations with a learned potential, and not DFT (84 atoms): 97 s on one shared H100.", "relaxations with a learned potential, and not DFT (84 atoms): 2 s on one shared H100.", "rev-vdW-DF2 relaxation of a slab in our DFT code, 5 runs (84 atoms): 39 to 417 s each on 16 vCPUs (AMD EPYC, Intel Xeon).", "rev-vdW-DF2 single point on a slab in our DFT code, with a search for lower electronic states, 3 runs (84 to 89 atoms): 71 to 295 s each on 16 vCPUs (AMD EPYC, Intel Xeon).", "a search for a fragment's poses with the learned potential PET-MAD (69 atoms): 176 s on 16 vCPUs (AMD EPYC).", "a search for a step's saddles with the learned potential PET-MAD, 2 runs (69 to 89 atoms): 379 to 1,075 s each on 16 vCPUs (AMD EPYC).", "a search for a fragment's poses among spectators with the learned potential PET-MAD (89 atoms): 216 s on 16 vCPUs (AMD EPYC).", "rev-vdW-DF2 search for a saddle and its ends in our DFT code, with the learned potential PET-MAD choosing the steps (89 atoms): 581 s on 16 vCPUs (AMD EPYC).", "r²SCAN+rVV10 single point on a slab in our DFT code, with a search for lower electronic states, 2 runs (84 to 89 atoms): 99 to 161 s each on 16 vCPUs (AMD EPYC).", "optB88-vdW single point on a slab in our DFT code, with a search for lower electronic states, 2 runs (84 to 89 atoms): 45 to 59 s each on 16 vCPUs (AMD EPYC).", "RPBE single point on a slab in our DFT code, with a search for lower electronic states, 2 runs (84 to 89 atoms): 30 to 76 s each on 16 vCPUs (AMD EPYC, Intel Xeon).", "rev-vdW-DF2 force constants of an adsorbate by finite differences in our DFT code (89 atoms): 651 s on 16 vCPUs (Intel Xeon)."]}